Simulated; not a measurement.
{"formula": "PtInTe4", "space_group": "C2/m", "property": "orbital make-up of the electronic states", "method": {"name": "r²SCAN+rVV10, with Löwdin's projections of the states", "program": "our DFT code", "known_error": "In our tests on 61 crystals, our DFT code and VASP agreed within 0.05 eV on a centre and 1 point on a share nine times in ten, but another choice of orbitals often changes a share by 10 to 60% of itself, and typically moves a centre by 0.1 eV, or by 0.3 for an early metal's d and 0.7 for a metal's p."}, "notes": ["Our DFT code projects the states on free atoms' orbitals, made orthogonal by Löwdin's method, and our own script averages over energy, so counts and shares are approximate.", "A shell's centre is the mean energy of the middle 80% of its filled states, over all its element's atoms, and its marks are the means around their 10% and 90% points. Its count includes its share of the bonds, so a formally empty shell has one too.", "Energies are from the Fermi level, and states are counted down to −12 eV, or −17 for In 5s, In 5p, Te 5s and Te 5p. A shell may have gaps between its marks, so its centre is a mean and needn't be a level. Weight in a distant band can pull a mark far out, and the centre too.", "Densities of states are of both spins, and are converged to about 5%, except beside narrow peaks and in dips. Those at the Fermi level are averaged over about 0.1 eV, so beside a steep edge they take in its tail.", "The rest of the states lies in shells that aren't named, such as most elements' outer s, or in no orbital, as between the atoms. Most metals' empty p shells aren't projected on, so their neighbours' counts and shares take in part of that weight.", "These states are calculated without spin–orbit coupling, which would split In 5p, Pt 5d and Te 5p."], "structure": {"cell": {"a": 13.05, "b": 4.112, "c": 7.289, "beta": 121.75}, "sites": [["Pt", "2a", 0, 0, 0], ["In", "2d", 0, 0.5, 0.5], ["Te", "4i", 0.1397, 0, 0.8242], ["Te", "4i", 0.37, 0, 0.7336]], "relaxed_in": "r²SCAN+rVV10", "starting_structure": "a calculated one from the Alexandria database"}, "values": {"filled_shells": {"Pt 5d": {"electrons_per_atom": 8.9, "centre_eV": -4.1, "lower_mark_eV": -5.6, "upper_mark_eV": -2.3}, "In 5s": {"electrons_per_atom": 1.2, "centre_eV": -5.93, "lower_mark_eV": -11.2, "upper_mark_eV": -2.6}, "In 5p": {"electrons_per_atom": 1.9, "centre_eV": null, "lower_mark_eV": null, "upper_mark_eV": -1.1}, "Te 5s": {"electrons_per_atom": 1.8, "centre_eV": -11.43, "lower_mark_eV": -12.8, "upper_mark_eV": -6.6}, "Te 5p": {"electrons_per_atom": 4.1, "centre_eV": -3.17, "lower_mark_eV": -5.9, "upper_mark_eV": -0.7}}, "states_at_the_fermi_level_per_eV_per_atom": 0.38, "mean_states_per_eV_per_atom_in_ranges_from_the_fermi_level": {"−1.5 to 0 eV": 0.53, "−0.3 to 0 eV": 0.42, "0 to 0.3 eV": 0.36, "0 to 1.5 eV": 0.42}, "shares_at_the_fermi_level_percent": {"Te 5p": 83, "Pt 5d": 6, "In 5p": 4, "Te 5s": 3, "In 5s": 1, "the rest": 3}, "states_at_the_fermi_level_per_eV_per_atom_of_its_element": {"Pt 5d": 0.13, "In 5s": 0.028, "In 5p": 0.091, "Te 5s": 0.016, "Te 5p": 0.47}}, "ground_state": {"method": "r²SCAN+rVV10", "program": "our DFT code", "energy_above_hull_meV_per_atom": 70, "magnetic_order": "none"}, "notes_on_the_results": {"notes": ["Part of In 5p lies far down, among the s bands, which pull its lower mark down to −12.2 eV, and can pull its centre too, which comes out at −5.34 eV, so neither is given as a value.", "Within 1.5 eV of the Fermi level the density of states, per eV and atom and averaged over about 0.1 eV, is highest (0.67) at the lower end of that range. Within 1.5 eV of the Fermi level it is lowest (0.31) at +0.35 eV."]}, "run_times": {"this_property": ["Our DFT code, r²SCAN+rVV10 single point with density of states (6 atoms, 10×10×10 k-mesh, 18×18×18 k-mesh for the density of states): 1.7 min on 16 vCPUs (Intel Xeon)."]}}